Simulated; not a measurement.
{"formula": "Ca3Al2O6", "space_group": "I4/mmm", "property": "relaxed structure and formation energy", "method": {"name": "r²SCAN", "program": "dft", "known_error": "On oxides and halides in our tests, it missed measured formation enthalpies by 0.07 eV per atom and volumes by 1% on average. Its competing phases and elements may have used one too. Put on one zero, their energies agreed within 0.13 meV per atom in nine of ten, but about one magnetic run in fifty ended in another state."}, "notes": ["A learned potential took the relaxation's first steps, and DFT finished it. No distortion of lower symmetry was looked for, except any that an order of spins or orbitals brings, so the crystal may be unstable against one.", "The hull is built from a list of measured and predicted phases of these elements, in the same method. Most of those were relaxed by a learned potential and then loosely by DFT, which in a few left the potential's cell as it was.", "A label such as Ca1 counts that element's sites, in the structure's order.", "The formation energy is relative to fcc Ca, fcc Al and O₂ molecules.", "The gap in r²SCAN is typically 20 to 30% too narrow, by our tests."], "structure": {"cell": {"a": 3.655, "c": 18.892}, "sites": [["Ca", "2a", 0, 0, 0], ["Ca", "4e", 0, 0, 0.1829], ["Al", "4e", 0, 0, 0.3975], ["O", "4e", 0, 0, 0.3031], ["O", "8g", 0, 0.5, 0.0832]], "relaxed_in": "r²SCAN", "before_relaxation": {"source": "a calculated one from the Open Quantum Materials Database", "space_group": "I4/mmm", "cell": {"a": 3.664, "c": 18.855}, "sites": [["Ca", "2a", 0, 0, 0], ["Ca", "4e", 0, 0, 0.1829], ["Al", "4e", 0, 0, 0.3973], ["O", "4e", 0, 0, 0.3023], ["O", "8g", 0, 0.5, 0.0831]]}}, "values": {"formation_energy_eV_per_atom": -3.25, "energy_above_hull_meV_per_atom": 42, "cohesive_energy_eV_per_atom": 6.02, "band_gap_eV": 3.21, "gap_is_direct": false, "least_direct_gap_eV": 3.3, "density_g_per_cm3": 3.56, "volume_Å3_per_atom": 11.47, "magnetic_order": "none", "dimensions_of_bonding": 3, "is_polar": false, "nearest_neighbours_Å": {"Al–O": 1.78, "Ca–O": 2.27}, "neighbours": {"Ca1": "8 O at 2.41 Å [CaO₈ cube]", "Ca2": "9 O (1 at 2.27, 4 at 2.60 and 4 at 2.62 Å)", "Al": "5 O (1 at 1.78 and 4 at 1.86 Å) [AlO₅ square pyramid]", "O1": "1 Al at 1.78 Å and 5 Ca (1 at 2.27 and 4 at 2.60 Å)", "O2": "2 Al at 1.86 Å (157° apart) and 4 Ca (2 at 2.41 and 2 at 2.62 Å)"}, "shortest_distances_of_other_pairs_Å": {"Ca–Al": 3.0, "Ca–Ca": 3.46, "Al–Al": 3.65}, "lowest_mixture_of_other_formulas": [{"formula": "Ca2Al2O5", "space_group": "Ima2", "share_of_atoms": 0.818, "formation_energy_eV_per_atom": -3.308, "structure_is_from": "the Materials Project"}, {"formula": "CaO", "space_group": "Fm-3m", "share_of_atoms": 0.182, "formation_energy_eV_per_atom": -3.219, "structure_is_from": "the Materials Project"}], "energy_above_that_mixture_meV_per_atom": 42}, "measured": ["Measured on Ca3Al2O6 (β, Pa-3): density 3.04 g/cm³.", "Measured on Ca3Al2O6 (Pa-3): formation enthalpy -3590 kJ/mol (298 K, thermochemical tables).", "Measured on Ca3Al2O6 (cubic, Pa-3): formation enthalpy -3589.5 kJ/mol (298 K).", "Measured on Ca3Al2O6 (Pa-3): formation enthalpy -3559 kJ/mol, or -3.353 eV/atom (298 K).", "Measured on Ca3Al2O6 (Pm-3m): volume 13.43 Å³/atom (diffraction)."], "notes_on_the_results": {"notes": ["Through its 8 O, Ca1 shares faces with 2 Ca, edges with 4 Ca and 8 Al, and corners with 8 Ca. Through its 9 O, Ca2 shares faces with 5 Ca and 4 Al, edges with 4 Ca, and corners with 8 Ca and 1 Al. Through its 5 O, Al shares faces with 4 Ca, edges with 4 Ca, and corners with 1 Ca and 4 Al (Al–O–Al 157°).", "Learned potentials relaxed some other structures of this formula and put them higher, and DFT didn't calculate them. The nearest is in space group Pm-3m, and is estimated to lie about 535 meV per atom higher.", "The relaxed crystal is itself among the listed phases, one from OQMD.", "No moments survive from a start with parallel spins.", "The band gap is indirect, from the zone-boundary point k = (0.5, 0.5, 0) to Γ. The least direct gap lies at the zone-boundary point k = (0.5, 0.5, 0). Here k is in the reciprocal axes of the conventional cell."]}, "run_times": {"relaxation_and_ground_state": ["The learned potential PET-MAD, first guess at the structure, which DFT may not use (11 atoms): 10 s on 4 vCPUs (AMD EPYC).", "r²SCAN single point, 2 runs (11 atoms): 6 s (100 k-points, spin-polarised) and 11 s (288 k-points) on 4 vCPUs.", "r²SCAN relaxation (11 atoms, 100 k-points, 5 steps): 8 s on 4 vCPUs (Intel Xeon 6975P-C).", "r²SCAN single point with band energies, 2 runs (11 atoms, 100 k-points): 4 s (bands at 8 k-points) and 7 s (bands at 60 k-points) on 4 vCPUs (Intel Xeon 6975P-C).", "Together these used 3.1 vCPU-minutes."]}}